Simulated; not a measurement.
{"formula": "KNaThF6", "space_group": "P-3", "property": "large polarons", "method": {"name": "r²SCAN, by Fröhlich's model and Feynman's solution of it, from the band masses, the Born charges and the vibrations at Γ", "program": "dft", "known_error": "In our tests on six simple semiconductors and halides, the electrons' coupling lay within 20% of the value that follows from measurements in five (listed by Devreese, arXiv:cond-mat/0004497) and was half of it in CuCl (whose measured phonon we took from memory), and holes, edges of d or f bands and compounds of Pb, Bi or Po weren't tested."}, "notes": ["Spin–orbit coupling is left out. Where an edge is made of the levels of Th, other than s levels, it can change that carrier's mass severalfold, and the other values change with the mass.", "Masses are in electron masses, at the polar phonons' energy from each band edge, and α is the Fröhlich coupling. The model leaves out short-range forces, which can trap a carrier whatever its α.", "Here k is in the reciprocal vectors of the cell that is given.", "The remaining notes are on the crystal's structure and ground state.", "The gap of a halide in r²SCAN is typically 25 to 35% too narrow, by our tests.", "With spin–orbit coupling a gap in r²SCAN is usually too narrow, so it needn't be nearer the real one than the gap without."], "caution": "Some of these results are doubtful; see the notes after them.", "structure": {"cell": {"a": 6.288, "c": 7.864}, "sites": [["K", "2d", "1/3", "2/3", 0.1096], ["Na", "2c", 0, 0, 0.2657], ["Th", "2d", "1/3", "2/3", 0.6234], ["F", "6g", 0.0774, 0.3875, 0.4011], ["F", "6g", 0.1052, 0.381, 0.8247]], "relaxed_in": "r²SCAN", "starting_structure": "a measured one from the Crystallography Open Database"}, "values": {"electron_frohlich_coupling": 17.3, "electron_polaron_binding_meV": null, "electron_polaron_mass_m_e": null, "hole_frohlich_coupling": 20.9, "hole_polaron_binding_meV": null, "hole_polaron_mass_m_e": null, "mean_longitudinal_polar_phonon_meV": 48}, "ground_state": {"method": "r²SCAN", "program": "dft", "energy_above_hull_meV_per_atom": 0, "magnetic_order": "none"}, "notes_on_the_results": {"notes": ["ε∞ is 2.21 and ε₀ is 7.54, and 1/ε∞ − 1/ε₀, as a mean over directions, is 0.319. The longitudinal polar modes that screen most lie between 33 and 56 meV.", "Electrons, at A: the conductivity mass is 8.4, and α uses ⟨√m⟩² = 10. Summed over the polar modes, α is 17.25, and with a mean phonon of 48 meV the length √(ħ/2mω) is 2.8 Å. The polaron is bound by 1640 meV, and its mass is 26000. With the band's anisotropy, the coupling is taken to add to the polaron's mass as α = 20.37 would in a round band. By direction and band, the masses run from about 6.1 to 47 or more, so one mass stands for them only roughly. The polaron's binding and mass count as no value, since so strongly coupled a carrier may well trap itself and hop, which a large polaron's model doesn't describe.", "Holes, at a point near k = (0.24, 0.3, 0.44): the conductivity mass is 9.3, and α uses ⟨√m⟩² = 15. Summed over the polar modes, α is 20.85, and with a mean phonon of 48 meV the length √(ħ/2mω) is 2.3 Å. The polaron is bound by 2370 meV, and its mass is 43000. By direction and band, the masses run from about 6.3 to 46 or more, so one mass stands for them only roughly. The polaron's binding and mass count as no value, since so strongly coupled a carrier may well trap itself and hop, which a large polaron's model doesn't describe."]}, "run_times": {"this_property": ["r²SCAN DFPT Γ-point phonons, permittivity and Born charges with their ground state (18 atoms, 36 k-points, further k-points of its own for the field's response): 30 s on 16 vCPUs (AMD EPYC).", "r²SCAN single point with band energies, 2 runs (18 atoms, 36 k-points): 8 s (bands at 77 k-points) and 27 s (bands at 393 k-points) on 16 vCPUs (AMD EPYC).", "Together these used 17 vCPU-minutes."]}}